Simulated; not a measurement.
{"formula": "Ba2Ge5Si3O18", "space_group": "P-6", "property": "electronic permittivity and Born charges", "method": {"name": "HSE06 perturbation theory, with the ions held, on the structure from r²SCAN", "program": "dft", "known_error": "In our tests of HSE06 on 19 crystals without moments, the electronic permittivity was typically 2% from the measured one, and at worst 35% too low."}, "notes": ["The indices and the reflectance, at normal incidence, hold well below the gap and above the vibrations, and the polarisability is by Clausius and Mossotti's relation. A single permittivity is a mean over directions, and the single index and the reflectance follow from the mean electronic permittivity. The principal indices are listed lowest first, and the birefringence is their spread.", "Tensors have x along a and y in the plane of a and b, and a Born tensor is that of the atom at its site's listed position, with a row for each direction of the field. An element's sites are numbered in the structure's order.", "The structure's stability wasn't tested in HSE06.", "The remaining notes are on the crystal's structure and ground state.", "The gap in r²SCAN is typically 20 to 30% too narrow, by our tests."], "structure": {"cell": {"a": 6.692, "c": 9.763}, "sites": [["Ba", "2g", 0, 0, 0.2532], ["Ge", "2h", "1/3", "2/3", 0.2579], ["Ge", "3j", 0.4496, 0.0247, 0], ["Si", "3k", 0.457, 0.4153, 0.5], ["O", "3j", 0.3845, 0.2518, 0], ["O", "3k", 0.4105, 0.1481, 0.5], ["O", "6l", 0.0987, 0.6666, 0.3628], ["O", "6l", 0.1152, 0.4237, 0.1487]], "relaxed_in": "r²SCAN", "starting_structure": "a calculated one from the Materials Project"}, "values": {"electronic_permittivity": 2.85, "refractive_index": 1.69, "principal_refractive_indices": [1.678, 1.694, 1.694], "birefringence": 0.016, "reflectance_below_the_gap": 0.066, "electronic_polarisability_Å3_per_formula_unit": 34.5, "electronic_permittivity_tensor": [[2.87, 0, 0], [0, 2.87, 0], [0, 0, 2.82]], "born_charges_e": [{"site": "Ba", "mean": 2.74, "tensor": [[2.95, -0.04, 0], [0.04, 2.95, 0], [0, 0, 2.31]]}, {"site": "Ge1", "mean": 4.21, "tensor": [[3.97, 0.17, 0], [-0.17, 3.97, 0], [0, 0, 4.69]]}, {"site": "Ge2", "mean": 3.28, "tensor": [[3.14, 0, 0], [0.15, 3.72, 0], [0, 0, 2.99]]}, {"site": "Si", "mean": 3.35, "tensor": [[3.64, -0.1, 0], [-0.33, 3.0, 0], [0, 0, 3.41]]}, {"site": "O1", "mean": -1.8, "tensor": [[-1.54, 0.4, 0], [0.44, -2.8, 0], [0, 0, -1.06]]}, {"site": "O2", "mean": -1.83, "tensor": [[-2.12, 0.72, 0], [0.76, -2.17, 0], [0, 0, -1.2]]}, {"site": "O3", "mean": -1.93, "tensor": [[-1.95, -0.14, 0.58], [-0.06, -1.52, 0.44], [0.55, 0.48, -2.33]]}, {"site": "O4", "mean": -1.89, "tensor": [[-1.67, -0.23, -0.61], [-0.24, -1.91, -0.3], [-0.52, -0.19, -2.08]]}]}, "ground_state": {"method": "r²SCAN", "program": "dft", "energy_above_hull_meV_per_atom": 12, "magnetic_order": "none"}, "run_times": {"this_property": ["HSE06 single point (28 atoms, 18 k-points): 20 s on 16 vCPUs (AMD EPYC).", "HSE06 DFPT permittivity and Born charges with their ground state (28 atoms, 18 k-points, further k-points of its own for the field's response): 76 s on 32 vCPUs (AMD EPYC).", "Together these used 46 vCPU-minutes."]}}